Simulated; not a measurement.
{"formula": "InAl3P4", "space_group": "P-43m", "property": "a dopant's or impurity's charge states, levels and formation energy", "of": {"defect": "Ga on In's site"}, "series": ["Guests on In's site in InAl3P4 (P-43m)", "Ga on In's site in different crystals"], "results": {"r²SCAN": {"method": {"name": "r²SCAN supercell at one k-point, searched from several starting structures in PBEsol, corrected for its size, and set against HSE06's band edges, with the energies of the states that are stable or nearly so from a larger supercell of 96 atoms", "program": "VASP 6.6.1 for the supercells and the alignment of the band edges, and our DFT code for the host's permittivities, gap in HSE06 and competing phases, with our own scripts for the search, the relaxations and the size correction", "known_error": "As it's run here, against 16 measured levels of s and p elements on a site (12 in Si or Ge), this method was 0.09 eV off on average, or 7% of the gap (34% at worst), where guessing mid-gap is 31% off. That passed our mark. It gave no value for 2 more. The tests of the method as it's run here weren't blind: the calculation, and our rules for which values count, were refined after results on those cases had been seen, though nothing was fitted to them. Formation energies were checked only for 8 interstitial 3d metals in Si, and were 0.43 eV (16%) from measured ones on average, and mostly too low.", "formation_energies": "They are VASP's, all lowered by 0.01 eV, which is our DFT code's difference from it on single points at a charge of 0, each with its own elements. That is because VASP's PAW files here are lighter."}, "values": {"host_band_gap_in_HSE06_eV": 2.4, "stable_charges": [0], "transition_levels": [], "formation_energy_with_fermi_level_at_valence_band_top_eV": {"0": -0.05}, "formation_energy_with_fermi_level_in_mid_gap_eV": -0.05, "growth_for_these_energies": {"favours_the_defect": "most", "chemical_potentials_from_elements_at_0_K_eV": {"Ga": -1.05, "In": -0.76}, "in_equilibrium_with": ["the phases into which the crystal would decompose, in its place", "solid InP from the Materials Project", "solid GaP from the Materials Project"]}}, "bader_charges": {"method": "Bader's partition of r²SCAN's density in our DFT code, on VASP's structures and spins, in units of e. They are usually much smaller than formal charges.", "by_the_cell's_charge": {"0": {"guest": 0.92, "atom_that_it_replaces": 0.95, "nearest_neighbours": [{"element": "P", "count": 4, "mean_charge": -1.87, "in_the_perfect_crystal": -1.89}]}}}, "second_code": {"method": "Our DFT code repeated the stable states in r²SCAN as single points on VASP's structures and spins, with its own PAW files and its own energies of the elements. It then searched each for a lower electronic state, with the spin free and the atoms held. The structures, the band edges, any change in a larger supercell and any hydrogen-like estimate are taken from the first calculation, so those aren't checked.", "formation_energy_from_the_elements_in_mid_gap": {"VASP_eV": -0.33, "dft_eV": -0.35, "difference_as_percent": -4.2}, "search_by_charge": {"0": "It found no state more than 0.05 eV lower."}}}, "HSE06": {"method": {"name": "HSE06 supercell at one k-point, with the atoms relaxed from where r²SCAN left them after a search in PBEsol, and corrected for its size, with r²SCAN's changes of energy in a larger supercell of 96 atoms", "program": "Our DFT code, after the semilocal runs in VASP 6.6.1, with our own scripts for the search, the relaxations and the size correction", "known_error": "As it's run here, against 18 measured levels of s and p elements on a site (13 in Si or Ge), this method was 0.08 eV off on average, or 9% of the gap (36% at worst), and mostly too high, where guessing mid-gap is 32% off. That passed our mark. The tests of the method as it's run here weren't blind: the calculation, and our rules for which values count, were refined after results on those cases had been seen, though nothing was fitted to them."}, "values": {"host_band_gap_eV": 2.4, "stable_charges": [0], "transition_levels": []}}, "DD-RSH-CAM": {"method": {"name": "DD-RSH-CAM supercell at one k-point, with the atoms relaxed from where r²SCAN left them after a search in PBEsol, and corrected for its size, with r²SCAN's changes of energy in a larger supercell of 96 atoms", "program": "Our DFT code, after the semilocal runs in VASP 6.6.1, with our own scripts for the search, the relaxations and the size correction", "known_error": "As it's run here, against 16 measured levels of s and p elements on a site (13 in Si or Ge), this method was 0.10 eV off on average, or 10% of the gap (42% at worst), and mostly too high, where guessing mid-gap is 31% off. That passed our mark. It gave no value for 2 more. The tests of the method as it's run here weren't blind: the calculation, and our rules for which values count, were refined after results on those cases had been seen, though nothing was fitted to them."}, "values": {"host_band_gap_eV": 2.55, "stable_charges": [0], "transition_levels": []}}}, "agreement": "The functionals r²SCAN, HSE06 and DD-RSH-CAM agree that this defect stays neutral, with no donor or acceptor level. These results aren't independent: the hybrids start from r²SCAN's structures and spins, or from each other's, and try no other charge, and r²SCAN takes HSE06's band edges.", "formation_energy_from_the_elements_in_mid_gap": {"about": "The guest comes from its element at 0 K, and any atom that it replaces returns to its own, so no compound limits their chemical potentials. The Fermi level is in the middle of HSE06's gap, and each method has its own lowest charge there. The elements have r²SCAN's structures and magnetic orders in each method, but for weak moments and moves worth under 0.05 eV, and any change that r²SCAN found in a larger supercell is added in each. Unless it's noted otherwise, the r²SCAN and rev-vdW-DF2 values are VASP's, shifted by our DFT code's difference from it on single points in r²SCAN. The HSE06 value comes from the same code and supercells as its levels, with no dispersion forces. The rev-vdW-DF2 value comes from single points in VASP on r²SCAN's structures and spins, at each charge within 0.5 eV of the lowest in r²SCAN. HSE06's and rev-vdW-DF2's formation energies haven't been checked against measurements.", "r²SCAN": {"program": "VASP, shifted towards our DFT code", "charge": 0, "energy_eV": -0.35}, "HSE06": {"program": "our DFT code", "charge": 0, "energy_eV": -0.42, "by_charge_with_fermi_level_at_valence_band_top_eV": {"0": -0.42}}, "rev-vdW-DF2": {"program": "VASP, shifted towards our DFT code", "charge": 0, "energy_eV": -0.53}, "agreement": {"on_the_sign": "they agree", "spread_eV": 0.18, "spread_as_percent_of_the_mean_size": 42}}, "explaining_quantities": {"about": "These are for the first supercell, and the charges that came out stable, except those whose energy is only an estimate. Each functional relaxes from the last one's structure, and stops once it's predicted to gain under 8 meV more (16 in r²SCAN, after its first step), so distances may be a few hundredths of an Å off its own minimum, or still the last one's. One k-point can split bonds that should be equal, by as much as 6% for a soft centre in a narrow gap, and so a splitting of that size doesn't show a real distortion. A guest's move off its site may be false too. Orbitals are Kohn–Sham ones at the supercell's one k-point, which misses the band edges, and count from that functional's own valence-band top with no correction for the cell's charge, so they aren't transition levels. The nearest atoms needn't all be bonded.", "host_band_edges_on_r²SCAN's_structure_with_the_mean_potentials_aligned": {"r²SCAN": {"valence_band_top_eV": 0.0, "conduction_band_bottom_eV": 2.06}, "HSE06": {"valence_band_top_eV": -0.28, "conduction_band_bottom_eV": 2.12}}, "host_static_permittivity_in_r²SCAN_principal_values": [10.2, 10.2, 10.2], "r²SCAN": {"moments_and_shares": "within VASP's atomic spheres", "nearest_atoms_of_the_replaced_atom_Å": {"P": [2.52, 2.52, 2.52, 2.52]}, "by_charge": {"0": {"no_atom_moved_in_this_functional": true, "nearest_atoms_Å": {"P": [2.37, 2.37, 2.37, 2.38]}, "guest_off_its_site_Å": 0.01, "largest_move_of_a_host_atom_Å": 0.16, "the_cell's_moment_μB": 0, "highest_filled_orbital": {"eV": -0.4, "percent_on_the_guest": 1}, "lowest_empty_orbital": {"eV": 2.43, "percent_on_the_guest": 10}}}}, "HSE06": {"moments_and_shares": "Hirshfeld's and Voronoi's, in our DFT code", "nearest_atoms_of_the_replaced_atom_Å": {"P": [2.52, 2.52, 2.52, 2.52]}, "by_charge": {"0": {"nearest_atoms_Å": {"P": [2.38, 2.38, 2.38, 2.38]}, "guest_off_its_site_Å": 0.0, "largest_move_of_a_host_atom_Å": 0.13, "the_cell's_moment_μB": 0, "highest_filled_orbital": {"eV": -0.44, "percent_on_the_guest": 1}, "lowest_empty_orbital": {"eV": 2.81, "percent_on_the_guest": 3}}}}, "DD-RSH-CAM": {"moments_and_shares": "Hirshfeld's and Voronoi's, in our DFT code", "nearest_atoms_of_the_replaced_atom_Å": {"P": [2.52, 2.52, 2.52, 2.52]}, "by_charge": {"0": {"nearest_atoms_Å": {"P": [2.39, 2.39, 2.39, 2.39]}, "guest_off_its_site_Å": 0.0, "largest_move_of_a_host_atom_Å": 0.13, "the_cell's_moment_μB": 0, "highest_filled_orbital": {"eV": -0.44, "percent_on_the_guest": 1}, "lowest_empty_orbital": {"eV": 2.97, "percent_on_the_guest": 3}}}}}, "structure": {"host": {"relaxed_in": "r²SCAN", "relaxed_by": "our DFT code", "cell": {"a": 5.579}, "sites": [["In", "1a", 0, 0, 0], ["Al", "3c", 0, 0.5, 0.5], ["P", "4e", 0.261, 0.261, 0.261]], "starting_structure": "an ordered model of a disordered alloy, made by putting other elements into a structure from the Materials Project or the Crystallography Open Database and relaxing it with the learned potential PET-OMat"}, "defect_in_r²SCAN": {"supercell_vectors_Å": [[-5.579, -5.579, 5.579], [-5.579, 5.579, 5.579], [-5.579, 0.0, -11.159]], "the_16_nearest_atoms_from_the_guest_by_charge_Å": {"0": [["P", -1.37, -1.37, 1.37], ["P", -1.36, 1.37, -1.37], ["P", 1.38, -1.36, -1.37], ["P", 1.38, 1.38, 1.36], ["Al", -2.75, 2.76, 0.0], ["Al", 0.01, -2.76, 2.76], ["Al", -2.76, -2.76, -0.01], ["Al", 0.0, 2.76, 2.76], ["Al", -2.76, 0.0, -2.76], ["Al", 0.01, -2.76, -2.76], ["Al", -2.76, 0.0, 2.77], ["Al", 2.77, 0.0, 2.76], ["Al", 2.77, -2.76, 0.0], ["Al", 0.01, 2.76, -2.77], ["Al", 2.77, 2.76, -0.02], ["Al", 2.77, 0.0, -2.78]]}}}, "notes": {"on all the methods": ["Charges from +2 to −2 were calculated, in a supercell of 48 atoms whose images lie 9.7 Å apart. There, at one mean-value k-point, away from Γ, VASP relaxed 20 defect structures with PBEsol, and then, with r²SCAN, the best at each charge that the defect held. A relaxation stops, often at its first step in the second functional, once it is predicted to gain under 4 meV more in the first or 8 meV in the second (16 after its first step), and that gain is counted. One that runs out of steps may have up to 50 meV left. The size correction (after Kumagai and Oba) uses a static permittivity of 10.2. Of the structures in PBEsol, 4 began from random distortions, at a charge of 0. Where PBEsol left other forms near the best there, the lowest few were relaxed in r²SCAN too. That stage found no clearly lower state that is counted.", "An electron that might trap itself beside it wasn't sought.", "Only the nearest neighbours are listed, so longer bonds may be left out.", "Every value leaves out spin–orbit coupling, which in r²SCAN narrows the host's gap by 0.04 eV (2%).", "The host was relaxed with its symmetry kept. On a coarser k-mesh that both codes took, VASP's gap with the supercell's PAW files differs from our DFT code's in HSE06 by +0.001 eV (+0.1%), and in DD-RSH-CAM by +0.004 eV (+0.1%).", "DD-RSH-CAM's share of exact exchange comes from the electronic permittivity in r²SCAN, and wasn't made self-consistent. Fitted to the screening in the random-phase approximation on r²SCAN's bands, its inverse range is 1.23 Å⁻¹.", "The search can still miss a lower structure. In 91 settled defects of a random sample, twelve further random starting structures at each charge that they held lowered the least energy at some Fermi level by over 0.1 eV in 11, in r²SCAN's first supercell. The median of those falls was 0.4 eV (17% of the gap), and the largest 1.9 eV. Counting unstable charges too, 27 of 424 states fell by over 0.1 eV. This record's values include no such further random structures.", "To scale any error here, 0.1 eV is 4.2% of this crystal's gap in HSE06. The tests and other runs of ours that the methods' notes cite mostly used earlier builds of the programs."], "on r²SCAN": ["Aligned by the mean electrostatic potential, HSE06's valence-band top lies 0.28 eV below r²SCAN's, and its conduction-band bottom 0.06 eV above r²SCAN's, whose gap is 2.06 eV with the supercell's settings. Unless it is said below, a deep level stays put while those edges move, so its depth changes by that edge's shift.", "With r²SCAN, VASP also relaxed the states that are stable or nearly so in a larger supercell, of 96 atoms whose images lie 13.7 Å apart, and corrected them likewise. That changed their energies by +0.01 eV at 0. The results include those changes, while the structures are the first cell's. Any other charge takes the change of the nearest one that was repeated. Counting from the valence-band top, the first cell alone gave no level in the gap.", "The defect is neutral at every Fermi level, with no level in the gap.", "At a charge of 0, it has 4 P at 2.37 Å, where In had 4 P at 2.52 Å.", "These energies put the crystal 12 meV per atom above its competing phases of other formulas, which is within the functional's error, so it is taken as level with them, which narrows the chemical potentials' range or fixes them.", "With the Fermi level at the valence-band top, the formation energy is 1.34 eV at a charge of +2. By these runs that charge is never stable, and in a larger cell the defect may not keep it.", "When neutral it costs about nothing, so it mixes freely with the host.", "HSE06 often makes so wide a gap too narrow, by a few tenths of an eV or, in the widest, by over 2 eV, so levels may lie further from one edge or both than is given, and one just inside the true gap may be missed. The edges' error also passes into the formation energies of charged states, and of those with a shallow or localised carrier.", "The chemical potentials rest on energies at 0 K in r²SCAN, by our DFT code, of the elements, the host and any competing phases, each relaxed within its symmetry and searched for lower magnetic states in small cells. Those phases were picked from lists of known and predicted crystals by earlier calculations and learned potentials' estimates, so one may have been missed. Unmeasured cells that seem to be only the host with a little of the guest weren't counted.", "The formation energy depends only on the difference between the two chemical potentials, and other pairs may give the same."], "on HSE06": ["Our DFT code then relaxed the perfect cell and two of the defect's structures in HSE06, on the same lattice. The perfect cell's atoms moved by up to 0.01 Å, which gained 0.00 eV, and the defect's structures were given the same moves beforehand. The valence-band top and the gap of 2.40 eV are HSE06's by our DFT code for the crystal's own cell, whose atoms were relaxed likewise, but on a k-mesh and with its symmetry kept. That hardly changed the gap.", "At each structure's end our DFT code searched for a lower electronic state, with the net spin free. The atoms were held in that search, so it can miss a state that is lower only once they have moved. For the states that count it found none more than 0.03 eV lower.", "With r²SCAN, VASP also relaxed the states that are stable or nearly so in a larger supercell, of 96 atoms whose images lie 13.7 Å apart, and corrected them likewise. That changed their energies by +0.01 eV at 0. HSE06 wasn't run in that cell, and its energies at those charges are given the same changes. Any other charge takes the change of the nearest one that was repeated.", "The defect is neutral at every Fermi level, with no level found in the gap. No positive state was found to be stable in the gap. No negative state was found to be stable in the gap.", "Counting from the valence-band top, the study from r²SCAN's energies, in the same gap, has no level in the gap.", "At a charge of 0, it has 4 P at 2.38 Å, where In had 4 P at 2.52 Å.", "The defect's own relaxation in HSE06 gained 0.01 eV at +2 and 0.01 eV at 0.", "HSE06 often makes so wide a gap too narrow, by a few tenths of an eV or, in the widest, by over 2 eV, so levels may lie further from one edge or both than is given, and one just inside the true gap may be missed."], "on DD-RSH-CAM": ["Our DFT code then relaxed the perfect cell and two of the defect's structures in DD-RSH-CAM, on the same lattice. The perfect cell's atoms hardly moved. The valence-band top and the gap of 2.55 eV are DD-RSH-CAM's by our DFT code for the crystal's own cell, whose atoms were relaxed likewise, but on a k-mesh and with its symmetry kept. That hardly changed the gap. DD-RSH-CAM's share of exact exchange falls from 100% at short range to 13% at long range, which is the inverse of the crystal's electronic permittivity, and is half way between at 0.4 Å.", "At each structure's end our DFT code searched for a lower electronic state, with the net spin free. The atoms were held in that search, so it can miss a state that is lower only once they have moved. For the states that count it found none more than 0.03 eV lower.", "With r²SCAN, VASP also relaxed the states that are stable or nearly so in a larger supercell, of 96 atoms whose images lie 13.7 Å apart, and corrected them likewise. That changed their energies by +0.01 eV at 0. DD-RSH-CAM wasn't run in that cell, and its energies at those charges are given the same changes. Any other charge takes the change of the nearest one that was repeated.", "The defect is neutral at every Fermi level, with no level found in the gap. No positive state was found to be stable in the gap. No negative state was found to be stable in the gap.", "Counting from the valence-band top, the study from r²SCAN's energies, in HSE06's gap of 2.4 eV, has no level in the gap.", "At a charge of 0, it has 4 P at 2.39 Å, where In had 4 P at 2.52 Å.", "The defect's own relaxation in DD-RSH-CAM gained 0.01 eV at +2 and 0.01 eV at 0."]}, "run_times": ["HSE06 single point, with a search for lower states, in our DFT code (48 atoms): 54 s on 8 vCPUs (AMD EPYC).", "HSE06 relaxation, with a search for lower states, in our DFT code, 3 runs (48 atoms): 34 to 63 s each on 8 vCPUs (AMD EPYC).", "HSE06 band edges of the host in our DFT code, 2 runs (8 atoms): 5 to 9 s each on 16 vCPUs (AMD EPYC).", "HSE06 relaxation of the host's own cell in our DFT code (8 atoms): 13 s on 8 vCPUs (AMD EPYC).", "DD-RSH-CAM single point, with a search for lower states, in our DFT code (48 atoms): 67 s on 8 vCPUs (AMD EPYC).", "DD-RSH-CAM relaxation, with a search for lower states, in our DFT code, 3 runs (48 atoms): 33 to 248 s each on 8 vCPUs (AMD EPYC, Intel Xeon).", "DD-RSH-CAM band edges of the host in our DFT code, 2 runs (8 atoms): 6 to 10 s each on 16 vCPUs (AMD EPYC).", "DD-RSH-CAM relaxation of the host's own cell in our DFT code (8 atoms): 36 s on 8 vCPUs (Intel Xeon).", "HSE06 single point of a reference in our DFT code, 2 runs (1 to 4 atoms): 15 to 23 s each on 8 vCPUs (AMD EPYC).", "r²SCAN single point, with a search for lower states, in our DFT code, 2 runs (48 atoms): 21 to 22 s each on 8 vCPUs (AMD EPYC).", "r²SCAN single point of a reference in our DFT code, 2 runs (1 to 4 atoms): 4 to 6 s each on 8 vCPUs (AMD EPYC)."]}